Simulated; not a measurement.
{"material": "amorphous Sr₀.₆B₀.₄O₀.₇₃N₀.₃₁ on GaSb", "family": "amorphous insulators on silicon, germanium and other cubic channels", "design": {"channel": "GaSb", "host": "Sr", "guest": "B", "share": 0.4, "nitrogen": 0.3}, "what": "one cell of amorphous Sr₀.₆B₀.₄O₀.₇₃N₀.₃₁", "formula": "Sr34B23N17O43", "method": "Quenched from the melt with the learned potential PET-MAD, which also gave the vibrations, and relaxed with its cell in r²SCAN (our DFT code). The gap with vibrations is from one snapshot, so its difference from the gap at rest is noisy. A gap is at Γ. It passes over one filled level for every 20 anions, and up to as many empty ones that are spread over fewer than ten atoms. The optical permittivity is from r²SCAN in VASP.", "check_against_measurements": {"summary": "This method failed its check, against internal photoemission from one group on 12 channels and photoemission from seven groups on silicon. Between channels, a change in the insulator's conduction edge over the channel's valence edge was 0.68 eV off (root mean square), where 0.5 was allowed and predicting no change gives 0.70. A change of insulator was 0.69 eV off for electrons, against 0.64, and 0.87 for holes, against 0.92. Without silica, both were about twice as far off as predicting no change. Against internal photoemission, the conduction edges of insulators other than silica lay 0.5 eV too low on silicon, on average, and 0.5 eV too high on germanium. Barriers for holes were 0.7 eV too high on average, and Al₂O₃'s and HfO₂'s on silicon 0.9 to 2.3 eV too high. Nine of the alloy channels weren't compared, SiGe among them. The channel's gap, which the barrier for electrons subtracts, is unchecked, as are the density, the permittivity and the bonds.", "properties": {}}, "caveats": ["By our own rule, a cell is partly crystallised if its cations' strongest Bragg peak is over half a perfect crystal's. Glassy ones have 0.15 to 0.4 of it, and some lie between.", "The hybrid's gaps of these glasses can miss those of real films by about 2 eV either way. Silica's is 9.9 eV against a measured 8.9 (Afanas'ev and Stesmans, 2000)."], "quench_ps": 13.8, "partly_crystallised": false, "density_g_cm3": 3.522, "optical_permittivity_zz": 2.968, "gap_ev": {"r2scan": 2.91, "hse06": 3.751, "dielectric_dependent_pbe0": 5.158, "dielectric_dependent_pbe0_with_vibrations": 5.042}, "cations": {"B": {"anions_around": 2.435, "median_bond_angstrom": 1.369}, "Sr": {"anions_around": 6.088, "median_bond_angstrom": 2.592}}, "largest_force_left_ev_angstrom": 0.039, "structure_from_learned_potential": {"lattice_angstrom": [[12.743, 0.0, 0.0], [0.0, 12.743, 0.0], [0.0, 0.0, 12.743]], "sites_fractional": [["N", 0.5812, 0.3017, 0.0074], ["O", 0.6122, 0.9998, 0.9999], ["N", 0.4202, 0.9313, 0.325], ["O", 0.058, 0.9713, 0.8552], ["N", 0.0041, 0.2036, 0.4187], ["O", 0.7628, 0.4439, 0.2485], ["Sr", 0.0853, 0.6335, 0.8452], ["Sr", 0.2877, 0.7218, 0.6282], ["Sr", 0.8525, 0.1307, 0.3303], ["Sr", 0.0627, 0.6111, 0.2396], ["O", 0.8108, 0.2692, 0.1934], ["N", 0.388, 0.5872, 0.0423], ["O", 0.8243, 0.1053, 0.5575], ["N", 0.6919, 0.4692, 0.6314], ["B", 0.4881, 0.5753, 0.7841], ["O", 0.5416, 0.6453, 0.8507], ["Sr", 0.332, 0.9906, 0.6532], ["B", 0.802, 0.9143, 0.125], ["Sr", 0.5237, 0.9076, 0.157], ["Sr", 0.1365, 0.0483, 0.461], ["O", 0.2562, 0.1811, 0.3803], ["Sr", 0.5621, 0.9109, 0.4862], ["Sr", 0.705, 0.1592, 0.069], ["B", 0.6087, 0.6787, 0.4228], ["Sr", 0.6475, 0.22, 0.5116], ["Sr", 0.0615, 0.5098, 0.583], ["B", 0.6368, 0.0585, 0.302], ["O", 0.8915, 0.6951, 0.3041], ["O", 0.9125, 0.3704, 0.89], ["B", 0.8789, 0.1219, 0.8925], ["B", 0.8915, 0.032, 0.5381], ["B", 0.005, 0.8848, 0.8489], ["Sr", 0.564, 0.4033, 0.2982], ["O", 0.7378, 0.5745, 0.0362], ["Sr", 0.7984, 0.4763, 0.4627], ["Sr", 0.8501, 0.423, 0.0608], ["B", 0.6734, 0.9156, 0.9733], ["O", 0.6087, 0.1491, 0.6909], ["N", 0.7374, 0.8668, 0.0591], ["O", 0.4838, 0.102, 0.5557], ["Sr", 0.5115, 0.5045, 0.5536], ["N", 0.8797, 0.1137, 0.9947], ["B", 0.9157, 0.6459, 0.3983], ["N", 0.3145, 0.5791, 0.4452], ["N", 0.4361, 0.2884, 0.1605], ["B", 0.0919, 0.4086, 0.1011], ["Sr", 0.4032, 0.1344, 0.2912], ["O", 0.4855, 0.4698, 0.807], ["N", 0.9546, 0.9537, 0.5137], ["Sr", 0.7109, 0.6331, 0.2158], ["B", 0.3549, 0.9147, 0.4067], ["B", 0.9848, 0.4094, 0.8325], ["B", 0.2535, 0.5652, 0.348], ["O", 0.1499, 0.327, 0.1236], ["N", 0.2163, 0.0491, 0.0871], ["O", 0.1967, 0.1109, 0.6196], ["Sr", 0.8051, 0.8465, 0.4169], ["Sr", 0.2643, 0.4243, 0.7807], ["O", 0.8695, 0.6766, 0.4908], ["O", 0.7248, 0.8601, 0.5956], ["B", 0.2914, 0.9859, 0.0579], ["Sr", 0.0749, 0.1537, 0.7457], ["O", 0.3909, 0.1438, 0.861], ["O", 0.37, 0.9265, 0.0282], ["O", 0.2552, 0.6403, 0.2708], ["Sr", 0.4775, 0.9809, 0.8654], ["Sr", 0.7739, 0.71, 0.913], ["B", 0.2832, 0.5017, 0.5125], ["Sr", 0.5702, 0.5045, 0.983], ["O", 0.9796, 0.5585, 0.4005], ["O", 0.6324, 0.5748, 0.3998], ["O", 0.1027, 0.6788, 0.6651], ["O", 0.4939, 0.5551, 0.1993], ["Sr", 0.3188, 0.4525, 0.1673], ["O", 0.4412, 0.6154, 0.6956], ["B", 0.7759, 0.3383, 0.2685], ["O", 0.4822, 0.7295, 0.1346], ["Sr", 0.1371, 0.2996, 0.3188], ["N", 0.6863, 0.0299, 0.3866], ["O", 0.1983, 0.4751, 0.3256], ["Sr", 0.2836, 0.2289, 0.0184], ["O", 0.5037, 0.3327, 0.4567], ["O", 0.9405, 0.3566, 0.5366], ["O", 0.269, 0.5963, 0.8901], ["Sr", 0.5443, 0.2888, 0.8061], ["O", 0.5414, 0.7037, 0.5041], ["Sr", 0.5885, 0.7621, 0.6969], ["O", 0.8786, 0.1239, 0.7914], ["N", 0.0346, 0.4926, 0.0916], ["B", 0.4524, 0.626, 0.1249], ["O", 0.3714, 0.8442, 0.768], ["Sr", 0.3365, 0.2505, 0.5404], ["Sr", 0.0279, 0.0046, 0.0464], ["O", 0.5915, 0.0889, 0.2165], ["N", 0.2506, 0.433, 0.5801], ["O", 0.866, 0.9569, 0.1889], ["O", 0.7625, 0.6326, 0.7336], ["O", 0.6666, 0.8725, 0.8748], ["B", 0.5413, 0.0787, 0.6437], ["B", 0.3272, 0.2105, 0.8036], ["Sr", 0.932, 0.7757, 0.6402], ["B", 0.7289, 0.5486, 0.6854], ["O", 0.3731, 0.2695, 0.7265], ["B", 0.5085, 0.2939, 0.0835], ["O", 0.5391, 0.9765, 0.681], ["N", 0.0602, 0.4511, 0.7749], ["Sr", 0.7433, 0.0028, 0.7147], ["O", 0.2258, 0.2308, 0.8361], ["O", 0.298, 0.4309, 0.9763], ["Sr", 0.3852, 0.7449, 0.9265], ["Sr", 0.4143, 0.7199, 0.3323], ["B", 0.3178, 0.5372, 0.969], ["O", 0.745, 0.3011, 0.3665], ["N", 0.9511, 0.7969, 0.8494], ["B", 0.9696, 0.2778, 0.4812], ["N", 0.3038, 0.8837, 0.4927], ["O", 0.6369, 0.759, 0.354]]}, "structure_after_r2scan": {"lattice_angstrom": [[12.132, -0.019, -0.207], [-0.019, 12.804, 0.1], [-0.207, 0.1, 12.611]], "sites_fractional": [["N", 0.6056, 0.2996, 0.0007], ["O", 0.6316, 0.9923, 0.0335], ["N", 0.4229, 0.9535, 0.3344], ["O", 0.0425, 0.7863, 0.0473], ["N", 0.0088, 0.2201, 0.4434], ["O", 0.7501, 0.4292, 0.2439], ["Sr", 0.0693, 0.5781, 0.862], ["Sr", 0.27, 0.7316, 0.6423], ["Sr", 0.8735, 0.1216, 0.3276], ["Sr", 0.0487, 0.6348, 0.1949], ["O", 0.8338, 0.2672, 0.191], ["N", 0.3607, 0.6025, 0.0571], ["O", 0.8094, 0.0882, 0.5595], ["N", 0.6819, 0.4491, 0.6308], ["B", 0.4905, 0.5878, 0.7859], ["O", 0.5396, 0.6598, 0.8546], ["Sr", 0.3469, 0.0093, 0.6644], ["B", 0.8222, 0.884, 0.1408], ["Sr", 0.5571, 0.894, 0.1958], ["Sr", 0.1506, 0.0653, 0.4512], ["O", 0.258, 0.2114, 0.355], ["Sr", 0.5949, 0.9422, 0.4839], ["Sr", 0.7294, 0.1533, 0.0661], ["B", 0.6083, 0.7073, 0.4234], ["Sr", 0.6764, 0.2542, 0.5389], ["Sr", 0.0336, 0.5076, 0.5825], ["B", 0.6359, 0.0881, 0.2906], ["O", 0.8886, 0.6764, 0.3011], ["O", 0.8251, 0.3686, 0.8557], ["B", 0.9315, 0.1046, 0.8857], ["B", 0.8867, 0.03, 0.5235], ["B", 0.9887, 0.768, 0.9585], ["Sr", 0.5585, 0.3548, 0.2733], ["O", 0.7137, 0.5672, 0.0412], ["Sr", 0.7767, 0.4736, 0.4452], ["Sr", 0.8228, 0.4172, 0.0499], ["B", 0.6875, 0.9082, 0.9958], ["O", 0.6431, 0.1528, 0.7183], ["N", 0.7471, 0.8404, 0.0769], ["O", 0.524, 0.1207, 0.5633], ["Sr", 0.5045, 0.5238, 0.5338], ["N", 0.9036, 0.0891, 0.9844], ["B", 0.9251, 0.6187, 0.3898], ["N", 0.2896, 0.5893, 0.4511], ["N", 0.4196, 0.2801, 0.1081], ["B", 0.0734, 0.4133, 0.0873], ["Sr", 0.366, 0.1268, 0.2373], ["O", 0.4947, 0.4832, 0.8107], ["N", 0.9583, 0.9783, 0.4696], ["Sr", 0.6887, 0.6295, 0.2159], ["B", 0.3605, 0.9387, 0.4199], ["B", 0.9159, 0.3891, 0.8077], ["B", 0.2248, 0.5977, 0.348], ["O", 0.1303, 0.3343, 0.1257], ["N", 0.231, 0.0556, 0.0812], ["O", 0.2217, 0.1358, 0.6021], ["Sr", 0.8358, 0.8316, 0.4059], ["Sr", 0.2997, 0.4452, 0.7596], ["O", 0.8983, 0.6518, 0.4903], ["O", 0.7521, 0.8554, 0.6081], ["B", 0.3087, 0.9909, 0.0558], ["Sr", 0.083, 0.2302, 0.6857], ["O", 0.3768, 0.1333, 0.8257], ["O", 0.3913, 0.9314, 0.0356], ["O", 0.2016, 0.6942, 0.3067], ["Sr", 0.5011, 0.0014, 0.8781], ["Sr", 0.7423, 0.6945, 0.9132], ["B", 0.2591, 0.5002, 0.5034], ["Sr", 0.541, 0.4961, 0.9961], ["O", 0.974, 0.5229, 0.3806], ["O", 0.6361, 0.6045, 0.4086], ["O", 0.0951, 0.652, 0.6809], ["O", 0.4926, 0.5325, 0.1918], ["Sr", 0.3104, 0.4382, 0.1596], ["O", 0.436, 0.6199, 0.693], ["B", 0.7844, 0.3276, 0.2655], ["O", 0.4784, 0.7183, 0.17], ["Sr", 0.121, 0.3431, 0.3396], ["N", 0.6997, 0.0122, 0.3251], ["O", 0.1965, 0.5108, 0.2905], ["Sr", 0.249, 0.2402, 0.9867], ["O", 0.5244, 0.3563, 0.452], ["O", 0.8891, 0.3438, 0.5512], ["O", 0.2679, 0.6117, 0.8806], ["Sr", 0.6106, 0.3262, 0.7937], ["O", 0.5361, 0.7343, 0.5009], ["Sr", 0.5672, 0.784, 0.6954], ["O", 0.9543, 0.1092, 0.7865], ["N", 0.0175, 0.4954, 0.055], ["B", 0.4409, 0.6201, 0.1415], ["O", 0.3865, 0.8536, 0.7724], ["Sr", 0.3622, 0.2564, 0.5229], ["Sr", 0.0437, 0.9761, 0.0714], ["O", 0.5756, 0.1585, 0.2434], ["N", 0.2256, 0.4179, 0.5568], ["O", 0.8959, 0.9262, 0.2005], ["O", 0.7547, 0.616, 0.7266], ["O", 0.6772, 0.8819, 0.8913], ["B", 0.5742, 0.0904, 0.6578], ["B", 0.3455, 0.2263, 0.7777], ["Sr", 0.9079, 0.7384, 0.665], ["B", 0.7204, 0.531, 0.6811], ["O", 0.415, 0.2868, 0.7184], ["B", 0.511, 0.2825, 0.0513], ["O", 0.5636, 0.9857, 0.6883], ["N", 0.0099, 0.4132, 0.7637], ["Sr", 0.7752, 0.9955, 0.7346], ["O", 0.2422, 0.2672, 0.8008], ["O", 0.28, 0.4464, 0.9665], ["Sr", 0.382, 0.7589, 0.9364], ["Sr", 0.383, 0.7497, 0.353], ["B", 0.3016, 0.5526, 0.9694], ["O", 0.7571, 0.2845, 0.3623], ["N", 0.9389, 0.744, 0.8692], ["B", 0.9438, 0.2812, 0.4938], ["N", 0.3056, 0.9009, 0.5019], ["O", 0.6418, 0.7837, 0.352]]}, "run_times": ["r²SCAN and HSE06 on the channel's crystal in our DFT code (8 atoms): 64 s on 16 vCPUs (AMD EPYC).", "melt, quench and vibrations of the glass with PET-MAD, 6 runs (117 atoms): 957 to 3,078 s each on 4 vCPUs (AMD EPYC, Intel Xeon).", "r²SCAN relaxation of the glass in our DFT code, 6 runs (117 atoms): 251 to 1,300 s each on 16 vCPUs (AMD EPYC, Intel Xeon).", "levels of the glass in our DFT code, once with HSE06 and twice with dielectric-dependent PBE0, 6 runs (117 atoms): 230 to 487 s each on 16 vCPUs (AMD EPYC, Intel Xeon).", "melt and quench of the insulator on the channel with PET-MAD, 10 runs (272 atoms): 615 to 1,948 s each on 16 vCPUs (AMD EPYC, Intel Xeon).", "r²SCAN relaxation of the stack in our DFT code, 10 runs (272 atoms): 519 to 1,166 s each on 16 vCPUs (AMD EPYC, Intel Xeon)."]}